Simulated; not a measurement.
{"formula": "Cs3Cr2Br9", "space_group": "P6_3/mmc", "property": "relaxed structure and formation energy", "method": {"name": "r²SCAN+U+rVV10 (U = 1 eV on Cr)", "program": "dft", "known_error": "On oxides and halides with a U in our tests, it missed measured formation enthalpies by 0.03 eV per atom and volumes by 2% on average. Its competing phases and elements may have used any of our builds. Put on one zero, their energies agreed within 0.13 meV per atom in nine of ten, but about one magnetic run in fifty ended in another state."}, "notes": ["The hull is built from a list of measured and predicted phases of these elements, in the same method. Most of those were relaxed by a learned potential and then loosely by DFT, which in a few left the potential's cell as it was.", "The energies of the metals with a U, and of O₂, F₂ and Cl₂, each have a shift that is fitted to measured formation enthalpies.", "A label such as Cs1 counts that element's sites, in the structure's order.", "The formation energy is relative to bcc Cs, Cr's fitted energy and solid Br₂.", "Our list of phases has no other structure of this formula, so none was compared.", "Its gap is called direct or indirect in the zone of the magnetic cell, which is twice as large as the crystal's primitive cell and folds its bands.", "In our tests on five chlorides and bromides, the gap in r²SCAN with a U was up to 1.5 eV too narrow.", "r²SCAN+U+rVV10 can choose the wrong magnetic order, or give one to a crystal that really has none."], "values": {"formation_energy_eV_per_atom": -1.518, "energy_above_hull_meV_per_atom": 0, "band_gap_eV": 2.07, "gap_is_direct": false, "least_direct_gap_eV": 2.15, "density_g_per_cm3": 4.49, "volume_Å3_per_atom": 32.29, "magnetic_order": "antiferromagnetic", "kind_of_order_is_decided_in_this_method": true, "net_moment_μB_per_formula_unit": 0.0, "dimensions_of_bonding": 3, "is_polar": false, "nearest_neighbours_Å": {"Cr–Br": 2.45, "Cs–Br": 3.71}, "neighbours": {"Cs1": "12 Br (6 at 3.74 and 6 at 3.75 Å) [CsBr₁₂ anticuboctahedron]", "Cs2": "12 Br (3 at 3.71, 6 at 3.75 and 3 at 3.99 Å) [CsBr₁₂ cuboctahedron]", "Cr": "6 Br (3 at 2.45 and 3 at 2.60 Å) [CrBr₆ octahedron, angles 83 to 94°]", "Br1": "2 Cr at 2.60 Å (80° apart) and 4 Cs (2 at 3.74 and 2 at 3.99 Å)", "Br2": "1 Cr at 2.45 Å and 4 Cs (1 at 3.71 and 3 at 3.75 Å)"}, "shortest_distances_of_other_pairs_Å": {"Cr–Cr": 3.34}, "lowest_mixture_of_other_formulas": [{"formula": "CrBr3", "space_group": "R-3", "share_of_atoms": 0.571, "formation_energy_eV_per_atom": -0.996, "structure_is_from": "the Materials Project"}, {"formula": "CsBr", "space_group": "Pm-3m", "share_of_atoms": 0.429, "formation_energy_eV_per_atom": -2.06, "structure_is_from": "the Materials Project"}], "energy_above_that_mixture_meV_per_atom": -66}, "measured": ["Measured at an unlisted temperature: a = 7.508 Å and c = 18.700 Å (Leuenberger et al., Journal of Solid State Chemistry 64, 90, 1986; COD 1530274). The relaxed volume is 1.0% smaller. In the measured cell, the relaxed fractional coordinates put every atom within 0.09 Å of its measured place.", "Measurements find no magnetic order, at 50 to 100 mK, by elastic and inelastic neutron scattering, on a single crystal (with a singlet ground state of Cr dimers; Grenier et al., arXiv:cond-mat/0403215, 2004).", "Measured: volume 32.60 Å³/atom (diffraction).", "Measured: volume 32.56 Å³/atom (diffraction)."], "structure": {"cell": {"a": 7.481, "c": 18.653}, "sites": [["Cs", "2b", 0, 0, 0.25], ["Cs", "4f", "1/3", "2/3", 0.076], ["Cr", "4f", "1/3", "2/3", 0.6605], ["Br", "6h", 0.5124, 0.0248, 0.25], ["Br", "12k", 0.174, 0.348, 0.5895]], "relaxed_in": "r²SCAN+U+rVV10 (U = 1 eV on Cr)", "before_relaxation": {"source": "a measured one from the Crystallography Open Database", "space_group": "P6_3/mmc", "cell": {"a": 7.508, "c": 18.7}, "sites": [["Cs", "2b", 0, 0, 0.25], ["Cs", "4f", "1/3", "2/3", 0.0739], ["Cr", "4f", "1/3", "2/3", 0.6646], ["Br", "6h", 0.5081, 0.0162, 0.25], ["Br", "12k", 0.1799, 0.3598, 0.5916]]}}, "notes_on_the_results": {"notes": ["DFT reaches this structure both by itself and after a learned potential has taken the relaxation's first steps. No distortion of lower symmetry was looked for, except any that an order of spins or orbitals brings, so the crystal may be unstable against one.", "Through its 6 Br, Cr shares a face with 1 Cr. That count leaves out Cs.", "Occupations of the d shells' natural orbitals, out of 1 for each spin, with U = 1 eV on Cr: Cr, majority 0.99 × 3, 0.42 × 2 and minority 0.25 × 2, 0.08 × 3."]}, "run_times": {"relaxation_and_ground_state": ["r²SCAN+U+rVV10 single point, 16 runs (spin-polarised): from 14 s (28 atoms, 32 k-points, light settings) to 90 s (56 atoms, 36 k-points) on 16 vCPUs (AMD EPYC), summing to 8.6 min.", "r²SCAN+U+rVV10 single point (28 atoms, 18 k-points, light settings): 19 s on 4 vCPUs (AMD EPYC).", "r²SCAN+U+rVV10 relaxation, 2 runs (28 atoms, 18 k-points, spin-polarised): 33 s (5 steps) and 44 s (7 steps) on 16 vCPUs (AMD EPYC).", "r²SCAN+U+rVV10 single point with band energies, 2 runs (56 atoms, 36 k-points, spin-polarised): 2.0 min (bands at 17 k-points) and 2.1 min (bands at 27 k-points) on 16 vCPUs (AMD EPYC).", "Together these used 3.8 vCPU-hours."]}}